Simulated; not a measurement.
{"formula": "TlPbBr2Cl", "space_group": "Cmcm", "property": "refractive index and optical absorption", "method": {"name": "r²SCAN with spin–orbit coupling, by independent particles, with the shift that would give HSE06's gap without the coupling, and without excitons, local fields or phonons", "program": "dft", "known_error": "In our tests it missed 15 measured gaps of compounds of Tl, Pb or Bi by 0.4 eV on average, mostly too low, and eight refractive indices were 4% too high."}, "notes": ["Each transition is smeared by 0.1 eV, which limits how well an onset is placed.", "If this is a halide perovskite, its gap with the coupling is far too narrow: in our tests by 0.5 eV with germanium, and in static cubic cells by 1.1 to 2.1 with tin and 1.5 with lead.", "The remaining notes are on the crystal's structure and ground state.", "Without spin–orbit coupling, the gap in r²SCAN+rVV10 of a halide of Tl or Pb is typically about 10% too narrow.", "With spin–orbit coupling a gap in r²SCAN+rVV10 is usually too narrow, so it needn't be nearer the real one than the gap without."], "structure": {"cell": {"a": 4.378, "b": 14.022, "c": 10.629}, "sites": [["Tl", "4c", 0, 0.2609, 0.25], ["Pb", "4a", 0, 0, 0], ["Br", "8f", 0, 0.3568, 0.557], ["Cl", "4c", 0, 0.9238, 0.25]], "relaxed_in": "r²SCAN+rVV10", "starting_structure": "a calculated one, made by putting other elements into a structure from the Materials Project or the Crystallography Open Database and relaxing it with the learned potential PET-OMat"}, "values": {"refractive_index_at_long_wavelengths": 2.25, "electronic_permittivity": 5.06, "refractive_index_at_589_nm": 2.4, "refractive_index_at_589_nm_by_polarisation": {"along a": 2.49, "along b": 2.4, "along c": 2.31}, "birefringence_at_long_wavelengths": 0.137, "birefringence_at_589_nm": 0.183, "abbe_number": 10, "onset_of_direct_absorption_at_1_per_μm_eV": 2.93, "onset_above_band_gap_eV": 0.12, "onset_of_direct_absorption_at_10_per_μm_eV": 3.44, "direct_absorption_at_589_nm_per_μm": 0, "efficiency_of_an_ideal_solar_cell_0.5_μm_thick_by_direct_absorption_percent": 5.3}, "ground_state": {"method": "r²SCAN+rVV10", "program": "dft", "energy_above_hull_meV_per_atom": 19, "magnetic_order": "none"}, "notes_on_the_results": {"notes": ["Every transition is moved up by 0.43 eV, which without the coupling would make the least direct gap 3.51 eV, as in HSE06. The coupling narrows r²SCAN's least direct gap by 0.66 eV, to 2.42 eV, which the shift makes 2.85 eV. It narrows r²SCAN's band gap by 0.60 eV, and the same change turns the 3.41 eV in HSE06 into 2.82 eV.", "Some polarisation reaches 1 per μm at 2.87 eV, and at 3.03 eV all of them do, a spread of 0.16 eV. By axis, it is first reached at 3.03 eV along a, 2.87 eV along b and 2.93 eV along c.", "Up to 10 eV, the mean ε₂, smoothed by 0.1 eV, has a peak of 7.3 at 5.1 eV.", "Sunlight (AM1.5G) offers 3.0 mA/cm² above the band gap of 2.82 eV, of which a film 500 nm thick on a mirror, with no reflection at its front, absorbs 2.3. With only the radiative loss of a perfect absorber with that gap, a film's efficiency would be 5.3%.", "Without the coupling, by the same functional and shift, absorption would reach 1 per μm at 3.59 eV, which is 0.18 eV above its band gap of 3.41 eV; the spread between polarisations would be 0.36 eV; the index at 589 nm would be 2.29; the Abbe number would be 14.9; a film's efficiency would be 0.9%."]}, "run_times": {"this_property": ["r²SCAN single point, 2 runs (10 atoms): 8 s (48 k-points) and 10 s (144 k-points) on 4 vCPUs (Intel Xeon).", "r²SCAN single point with band energies, 3 runs (10 atoms, 48 k-points): from 11 s (bands at 22 k-points) to 16 s (bands at 53 k-points) on 4 vCPUs (Intel Xeon), summing to 39 s.", "HSE06 single point with band energies (10 atoms, 48 k-points, bands at 4 k-points): 24 s on 16 vCPUs (Intel Xeon).", "r²SCAN+SOC single point with band energies (10 atoms, 48 k-points, with a search for the band edges over many further k-points): 10 s on 16 vCPUs (Intel Xeon).", "r²SCAN+SOC single point with independent-particle optics (10 atoms, 96 k-points, 2,592-point k-mesh for the optics, 210 bands): 12 min on 16 vCPUs (Intel Xeon).", "r²SCAN single point with independent-particle optics (10 atoms, 96 k-points, 2,592-point k-mesh for the optics, 105 bands): 77 s on 16 vCPUs (Intel Xeon).", "r²SCAN single point with independent-particle optics (10 atoms, 81 k-points, 105 bands, k·p interpolation between the k-points): 1.7 min on 4 vCPUs (Intel Xeon).", "Together these used 3.9 vCPU-hours."]}}